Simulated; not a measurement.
{"formula": "RhPt", "space_group": "Pmmn", "property": "plasma frequency and Fermi velocity", "method": {"name": "r²SCAN", "program": "The DFT code and BoltzTraP2 26.3.1", "known_error": "In our tests on 28 metals, its plasma frequencies missed the measured ones by 13% in the median and were mostly too high, most of all in the magnets Fe and FeSn, at 1.7 and 2.6 times the measured."}, "notes": ["BoltzTraP2 interpolated the bands from 3780 irreducible k-points. The sums over the Fermi surface are at 300 K, without spin–orbit coupling. The plasma frequency is Drude's, unscreened. All electrons are taken to have one mean free path λ, which isn't calculated. Correlations that make electrons heavier are left out.", "These are the figures of the magnetic order that is given, and can change much with that order."], "caution": "The crystal's structure or ground state is in some doubt; see the notes after the results.", "values": {"plasma_frequency_eV": 7.46, "rms_fermi_velocity_1e5_m_per_s": 4.36, "resistivity_times_mean_free_path_1e-16_ohm_m2": 4.21, "lowest_plasma_frequency_eV": 7.08, "highest_plasma_frequency_eV": 7.66, "resistivity_times_mean_free_path_along_best_axis_1e-16_ohm_m2": 3.94, "resistivity_times_mean_free_path_along_worst_axis_1e-16_ohm_m2": 4.5, "spin_polarisation_of_current_percent": 1}, "structure": {"origin_choice": 2, "cell": {"a": 2.736, "b": 3.865, "c": 5.489}, "sites": [["Rh", "2a", 0.25, 0.25, 0.1195], ["Pt", "2a", 0.25, 0.25, 0.63]], "relaxed_in": "r²SCAN", "starting_structure": "a calculated one from the Alexandria database"}, "ground_state": {"method": "r²SCAN", "program": "dft", "energy_above_hull_meV_per_atom": 11, "magnetic_order": "ferromagnetic", "kind_of_order_is_decided_in_this_method": false}, "notes_on_the_results": {"notes": ["The plasma frequency is 7.66 eV along a, 7.62 along c and 7.08 along b, with a root mean square of 7.46.", "The resistivity times λ is 3.94 × 10⁻¹⁶ Ω m² along a, 4.23 along c and 4.50 along b, with a harmonic mean of 4.21.", "The mean plasma frequency is 5.29 eV for the majority spin and 5.26 eV for the minority spin, which add in squares. In these sums the two spins have 0.99 and 0.63 states per eV and atom, with root-mean-square velocities of 3.96 and 4.92 × 10⁵ m/s. With one relaxation time, the current's spin polarisation is 1%, in favour of the majority spin.", "The remaining notes are on the crystal's structure and ground state.", "The crystal lies 11 meV per atom above another structure of this formula, one from Alexandria in space group I4_1/amd.", "The magnetic order is undecided, since the lowest states are too close to rank with confidence. DFT often gives a metal weak moments that the real one lacks, so this one's may not be real.", "The moments vanish in a run with spin–orbit coupling, so the magnetic order that is given may exist only without it."]}, "run_times": {"this_property": ["r²SCAN single point with band energies, 12 runs (4 atoms, 3,564 k-points, spin-polarised): from 19 s (bands at 320 k-points) to 70 s (bands at 756 k-points) on 16 vCPUs (Intel Xeon), summing to 5.9 min.", "BoltzTraP2, band interpolation and Boltzmann transport, 3 runs (4 atoms, 20 bands): from 15 s (212 irreducible k-points) to 31 s (1,395 irreducible k-points) on 4 vCPUs (AMD EPYC), summing to 70 s.", "BoltzTraP2, band interpolation and Boltzmann transport (4 atoms, 20 bands, 3,780 irreducible k-points): 87 s on 32 vCPUs (AMD EPYC).", "Together these used 2.4 vCPU-hours."]}}